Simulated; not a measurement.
{"formula": "C9H15NO", "space_group": "P2_1", "property": "orbital make-up of the electronic states", "method": {"name": "r²SCAN+rVV10, with Löwdin's projections of the states", "program": "our DFT code", "known_error": "In our tests on 61 crystals, our DFT code and VASP agreed within 0.05 eV on a centre and 1 point on a share nine times in ten, but another choice of orbitals often changes a share by 10 to 60% of itself, and typically moves a centre by 0.1 eV, or by 0.3 for an early metal's d and 0.7 for a metal's p."}, "notes": ["Our DFT code projects the states on free atoms' orbitals, made orthogonal by Löwdin's method, and our own script averages over energy, so counts and shares are approximate.", "A shell's centre is the mean energy of the middle 80% of its filled states, over all its element's atoms, and its marks are the means around their 10% and 90% points. Its count includes its share of the bonds, so a formally empty shell has one too.", "What a shell has below the lowest energy that is counted, as in the 2s bands of N, O and F, is left out, so its count can be short.", "Energies are from the valence-band top, and states are counted down to −12 eV. A shell may have gaps between its marks, so its centre is a mean and needn't be a level. Weight in a distant band can pull a mark far out, and the centre too.", "The shares of the highest filled and the lowest empty state are means over any states that are degenerate with them. Those within 0.3 eV can differ, since a flatter band nearby can outweigh that state.", "The rest of the states lies in shells that aren't named, such as most elements' outer s, or in no orbital, as between the atoms.", "The remaining notes are on the crystal's structure and ground state.", "In a crystal of molecules, the gap in r²SCAN+rVV10 was typically 35 to 45% narrower than by G₀W₀ in our tests."], "structure": {"cell": {"a": 5.12, "b": 8.321, "c": 9.706, "beta": 97.14}, "sites": [["C", "2a", 0.0236, -0.0011, 0.258], ["C", "2a", 0.0396, 0.6634, 0.807], ["C", "2a", 0.0408, 0.3852, 0.8651], ["C", "2a", 0.0659, 0.7882, 0.6961], ["C", "2a", 0.0977, 0.2129, 0.8281], ["C", "2a", 0.2013, 0.2957, 0.3947], ["C", "2a", 0.2899, 0, 0.3451], ["C", "2a", 0.2763, 0.4719, 0.9455], ["C", "2a", 0.2879, 0.1313, 0.4561], ["H", "2a", 0.0789, 0.6561, 0.2256], ["H", "2a", 0.1193, 0.8894, 0.0689], ["H", "2a", 0.1235, 0.2012, 0.1362], ["H", "2a", 0.1207, 0.9052, 0.7419], ["H", "2a", 0.1265, 0.4769, 0.6722], ["H", "2a", 0.1646, 0.1407, 0.9195], ["H", "2a", 0.1519, 0.0948, 0.5293], ["H", "2a", 0.2207, 0.752, 0.6339], ["H", "2a", 0.1937, 0.3826, 0.4787], ["H", "2a", 0.2525, 0.2083, 0.7599], ["H", "2a", 0.3345, 0.8832, 0.3945], ["H", "2a", 0.3481, 0.3406, 0.331], ["H", "2a", 0.399, 0.7129, 0.9471], ["H", "2a", 0.4429, 0.0251, 0.2787], ["H", "2a", 0.4823, 0.1407, 0.5171], ["O", "2a", 0.4446, 0.4106, 0.0319], ["N", "2a", 0.2702, 0.6266, 0.9054]], "relaxed_in": "r²SCAN+rVV10", "starting_structure": "a measured one from the Crystallography Open Database"}, "values": {"filled_shells": {"C 2p": {"electrons_per_atom": 2.9, "centre_eV": -4.32, "lower_mark_eV": -8.4, "upper_mark_eV": -1.8}, "H 1s": {"electrons_per_atom": 0.7, "centre_eV": -4.67, "lower_mark_eV": -9.5, "upper_mark_eV": -1.8}, "O 2p": {"electrons_per_atom": 4.7, "centre_eV": -2.61, "lower_mark_eV": -6.1, "upper_mark_eV": -0.1}, "N 2p": {"electrons_per_atom": 3.8, "centre_eV": -4.77, "lower_mark_eV": -9.8, "upper_mark_eV": -0.2}}, "shares_within_0.3_eV_of_the_valence_band_top_percent": {"O 2p": 47, "N 2p": 26, "C 2p": 19, "H 1s": 5, "the rest": 3}, "shares_within_0.3_eV_of_the_conduction_band_bottom_percent": {"C 2p": 45, "O 2p": 16, "N 2p": 13, "H 1s": 12, "the rest": 14}, "shares_of_the_highest_filled_state_percent": {"O 2p": 61, "C 2p": 23, "N 2p": 10, "H 1s": 3, "the rest": 3}, "shares_of_the_lowest_empty_state_percent": {"C 2p": 45, "O 2p": 15, "N 2p": 15, "H 1s": 14, "the rest": 12}}, "ground_state": {"method": "r²SCAN+rVV10", "program": "our DFT code", "energy_above_hull_meV_per_atom": 75, "magnetic_order": "none"}, "notes_on_the_results": {"notes": ["The remaining notes are on the crystal's structure and ground state.", "Its volume ends 8% smaller than in the measured structure from which it began. The calculation leaves out thermal and zero-point expansion."]}, "run_times": {"this_property": ["Our DFT code, r²SCAN+rVV10 single point with density of states (52 atoms, 45 k-points, 462-point k-mesh for the density of states): 2.7 min on 16 vCPUs (Intel Xeon)."]}}